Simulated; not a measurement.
{"series": "Ions by the loss of OH from Sn(OH)X2, in the gas", "what_changes": "the ligand X", "about": "These values are gathered from the members' own records, and the series may have further members that aren't given here. A pair of members is compared in the methods that have both. The methods disagree on it if two put it in opposite orders, each by more than any stated margin, and it's otherwise too close to tell if one is within that margin. Signs are counted likewise. A percentage is null where the mean size is within the margin. Agreement between methods doesn't show that they're right.", "quantities": [{"quantity": "the threshold at 0 K of dissociative attachment, with the electron on what is lost, in eV", "methods_and_checks": ["A threshold is the least energy that an electron has to bring for the parts at rest, with no barrier or resonance calculated, and a negative one means that the step gives out energy. Single points in PySCF, in a triple-zeta basis with diffuse functions (quadruple zeta for CCSD(T)), on ωB97X-D3(BJ) structures, with a shared spin–orbit shift and, unless the value is vertical, zero-point energy. A member may never have been made. Each ion has the lowest form that any start reached. Other isomers weren't searched for, and may lie lower. Thresholds of attachment aren't checked against measurements."], "members": [{"member": "e⁻ + SnH2(OH) → SnH2 + OH⁻ (X = H)", "ωB97M-V": 1.02, "PBE0-D3(BJ)": 1.14, "r²SCAN-D4": 1.24, "B2GP-PLYP-D3(BJ)": 0.97, "CCSD(T)": 0.95}, {"member": "e⁻ + SnMe2(OH) → SnMe2 + OH⁻ (X = Me)", "ωB97M-V": 1.11, "PBE0-D3(BJ)": 1.23, "r²SCAN-D4": 1.31, "B2GP-PLYP-D3(BJ)": 1.05, "CCSD(T)": 1.05}, {"member": "e⁻ + SnF2(OH) → SnF2 + OH⁻ (X = F)", "ωB97M-V": -0.13, "PBE0-D3(BJ)": 0.01, "r²SCAN-D4": 0.1, "B2GP-PLYP-D3(BJ)": -0.23, "CCSD(T)": -0.2}, {"member": "e⁻ + SnCl2(OH) → SnCl2 + OH⁻ (X = Cl)", "ωB97M-V": 0.13, "PBE0-D3(BJ)": 0.24, "r²SCAN-D4": 0.33, "B2GP-PLYP-D3(BJ)": 0.03, "CCSD(T)": 0.06}], "agreement": {"margin": 0.05, "all methods": {"on_each_member's_sign": {"agree": 2, "disagree": 1, "too_close_to_tell": 1}, "on_each_pair's_order": {"agree": 6, "disagree": 0}}, "PBE0-D3(BJ) against ωB97M-V": {"on_each_member's_sign": {"agree": 3, "disagree": 0, "too_close_to_tell": 1}, "on_each_pair's_order": {"agree": 6, "disagree": 0}, "mean_difference": 0.122, "mean_absolute_difference_as_percent_of_the_mean_size": 20.5, "mean_absolute_difference_in_changes_between_members_as_percent_of_their_mean_size": 2.0}, "r²SCAN-D4 against ωB97M-V": {"on_each_member's_sign": {"agree": 3, "disagree": 1}, "on_each_pair's_order": {"agree": 6, "disagree": 0}, "mean_difference": 0.212, "mean_absolute_difference_as_percent_of_the_mean_size": 35.6, "mean_absolute_difference_in_changes_between_members_as_percent_of_their_mean_size": 2.4}, "B2GP-PLYP-D3(BJ) against ωB97M-V": {"on_each_member's_sign": {"agree": 3, "disagree": 0, "too_close_to_tell": 1}, "on_each_pair's_order": {"agree": 6, "disagree": 0}, "mean_difference": -0.0775, "mean_absolute_difference_as_percent_of_the_mean_size": 13.0, "mean_absolute_difference_in_changes_between_members_as_percent_of_their_mean_size": 4.1}, "CCSD(T) against ωB97M-V": {"on_each_member's_sign": {"agree": 4, "disagree": 0}, "on_each_pair's_order": {"agree": 6, "disagree": 0}, "mean_difference": -0.0675, "mean_absolute_difference_as_percent_of_the_mean_size": 11.3, "mean_absolute_difference_in_changes_between_members_as_percent_of_their_mean_size": 0.7}}}, {"quantity": "the threshold at 0 K of dissociative ionisation, in eV", "methods_and_checks": ["A threshold is the least energy that an electron has to bring for the parts at rest, with no barrier or resonance calculated, and a negative one means that the step gives out energy. Single points in PySCF, in a triple-zeta basis with diffuse functions (quadruple zeta for CCSD(T)), on ωB97X-D3(BJ) structures, with a shared spin–orbit shift and, unless the value is vertical, zero-point energy. A member may never have been made. Each ion has the lowest form that any start reached. Other isomers weren't searched for, and may lie lower. The check that follows covers only the members that are marked as within it. On 16 measured thresholds of dissociative ionisation (of halomethanes, three hydrides and three carbonyls), ωB97M-V is off by a mean of 0.25 eV (2.1%), which passes the limit of 3% that was set beforehand, as do its trends."], "members": [{"member": "e⁻ + SnH2(OH) → SnH2⁺ (as loosely held pieces) + OH + 2 e⁻ (X = H)", "note": "SnH2⁺ has 2 stretched or broken Sn–H bonds (2.47 Å) and 1 new H–H contact at a bonding distance (0.76 Å). Without the long bonds, its pieces are Sn (Hirshfeld charge +0.86) and H2 (Hirshfeld charge +0.14). So this value isn't comparable with an intact ion's.", "ωB97M-V": 10.44, "PBE0-D3(BJ)": 10.47, "r²SCAN-D4": 10.67, "B2GP-PLYP-D3(BJ)": 10.33, "CCSD(T)": 10.48}, {"member": "e⁻ + SnMe2(OH) → SnMe2⁺ + OH + 2 e⁻ (X = Me)", "ωB97M-V": 10.47, "PBE0-D3(BJ)": 10.37, "r²SCAN-D4": 10.48, "B2GP-PLYP-D3(BJ)": 10.45, "CCSD(T)": 10.59}, {"member": "e⁻ + SnF2(OH) → SnF2⁺ + OH + 2 e⁻ (X = F)", "ωB97M-V": 12.62, "PBE0-D3(BJ)": 12.54, "r²SCAN-D4": 12.6, "B2GP-PLYP-D3(BJ)": 12.64, "CCSD(T)": 12.74}, {"member": "e⁻ + SnCl2(OH) → SnCl2⁺ + OH + 2 e⁻ (X = Cl)", "ωB97M-V": 11.78, "PBE0-D3(BJ)": 11.67, "r²SCAN-D4": 11.76, "B2GP-PLYP-D3(BJ)": 11.74, "CCSD(T)": 11.85}], "agreement": {"margin": 0.05, "all methods": {"on_each_member's_sign": {"agree": 4, "disagree": 0}, "on_each_pair's_order": {"agree": 5, "disagree": 1}}, "PBE0-D3(BJ) against ωB97M-V": {"on_each_member's_sign": {"agree": 4, "disagree": 0}, "on_each_pair's_order": {"agree": 5, "disagree": 0, "too_close_to_tell": 1}, "mean_difference": -0.065, "mean_absolute_difference_as_percent_of_the_mean_size": 0.7, "mean_absolute_difference_in_changes_between_members_as_percent_of_their_mean_size": 5.6}, "r²SCAN-D4 against ωB97M-V": {"on_each_member's_sign": {"agree": 4, "disagree": 0}, "on_each_pair's_order": {"agree": 5, "disagree": 0, "too_close_to_tell": 1}, "mean_difference": 0.05, "mean_absolute_difference_as_percent_of_the_mean_size": 0.6, "mean_absolute_difference_in_changes_between_members_as_percent_of_their_mean_size": 9.9}, "B2GP-PLYP-D3(BJ) against ωB97M-V": {"on_each_member's_sign": {"agree": 4, "disagree": 0}, "on_each_pair's_order": {"agree": 5, "disagree": 0, "too_close_to_tell": 1}, "mean_difference": -0.0375, "mean_absolute_difference_as_percent_of_the_mean_size": 0.4, "mean_absolute_difference_in_changes_between_members_as_percent_of_their_mean_size": 5.2}, "CCSD(T) against ωB97M-V": {"on_each_member's_sign": {"agree": 4, "disagree": 0}, "on_each_pair's_order": {"agree": 5, "disagree": 0, "too_close_to_tell": 1}, "mean_difference": 0.0875, "mean_absolute_difference_as_percent_of_the_mean_size": 0.8, "mean_absolute_difference_in_changes_between_members_as_percent_of_their_mean_size": 3.7}}}, {"quantity": "the threshold at 0 K of dissociative attachment, with the electron on what remains, in eV", "methods_and_checks": ["A threshold is the least energy that an electron has to bring for the parts at rest, with no barrier or resonance calculated, and a negative one means that the step gives out energy. Single points in PySCF, in a triple-zeta basis with diffuse functions (quadruple zeta for CCSD(T)), on ωB97X-D3(BJ) structures, with a shared spin–orbit shift and, unless the value is vertical, zero-point energy. A member may never have been made. Each ion has the lowest form that any start reached. Other isomers weren't searched for, and may lie lower. Thresholds of attachment aren't checked against measurements."], "members": [{"member": "e⁻ + SnH2(OH) → SnH2⁻ + OH (X = H)", "ωB97M-V": 1.58, "PBE0-D3(BJ)": 1.48, "r²SCAN-D4": 1.5, "B2GP-PLYP-D3(BJ)": 1.6, "CCSD(T)": 1.56}, {"member": "e⁻ + SnMe2(OH) → SnMe2⁻ + OH (X = Me)", "ωB97M-V": 2.1, "PBE0-D3(BJ)": 2.02, "r²SCAN-D4": 2.04, "B2GP-PLYP-D3(BJ)": 2.08, "CCSD(T)": 2.07}, {"member": "e⁻ + SnF2(OH) → SnF2⁻ + OH (X = F)", "ωB97M-V": 0.5, "PBE0-D3(BJ)": 0.46, "r²SCAN-D4": 0.56, "B2GP-PLYP-D3(BJ)": 0.47, "CCSD(T)": 0.53}, {"member": "e⁻ + SnCl2(OH) → SnCl2⁻ + OH (X = Cl)", "ωB97M-V": 0.24, "PBE0-D3(BJ)": 0.21, "r²SCAN-D4": 0.29, "B2GP-PLYP-D3(BJ)": 0.2, "CCSD(T)": 0.26}], "agreement": {"margin": 0.05, "all methods": {"on_each_member's_sign": {"agree": 4, "disagree": 0}, "on_each_pair's_order": {"agree": 6, "disagree": 0}}, "PBE0-D3(BJ) against ωB97M-V": {"on_each_member's_sign": {"agree": 4, "disagree": 0}, "on_each_pair's_order": {"agree": 6, "disagree": 0}, "mean_difference": -0.0625, "mean_absolute_difference_as_percent_of_the_mean_size": 5.7, "mean_absolute_difference_in_changes_between_members_as_percent_of_their_mean_size": 3.8}, "r²SCAN-D4 against ωB97M-V": {"on_each_member's_sign": {"agree": 4, "disagree": 0}, "on_each_pair's_order": {"agree": 6, "disagree": 0}, "mean_difference": -0.0075, "mean_absolute_difference_as_percent_of_the_mean_size": 5.7, "mean_absolute_difference_in_changes_between_members_as_percent_of_their_mean_size": 8.0}, "B2GP-PLYP-D3(BJ) against ωB97M-V": {"on_each_member's_sign": {"agree": 4, "disagree": 0}, "on_each_pair's_order": {"agree": 6, "disagree": 0}, "mean_difference": -0.0175, "mean_absolute_difference_as_percent_of_the_mean_size": 2.5, "mean_absolute_difference_in_changes_between_members_as_percent_of_their_mean_size": 2.9}, "CCSD(T) against ωB97M-V": {"on_each_member's_sign": {"agree": 4, "disagree": 0}, "on_each_pair's_order": {"agree": 6, "disagree": 0}, "mean_difference": 0.0, "mean_absolute_difference_as_percent_of_the_mean_size": 2.3, "mean_absolute_difference_in_changes_between_members_as_percent_of_their_mean_size": 3.3}}}]}